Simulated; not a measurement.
{"material": "amorphous SiO₂/largely crystalline HfO₂ with an oxide layer of Pr, at 3.6×10¹⁴ cations/cm²", "family": "thinner and thicker dipole layers between amorphous silica and largely crystalline hafnia", "design": {"dopant": "Pr", "codopant": null, "share": 50, "cations": 4}, "added_cations_1e14_per_cm2": {"Pr": 3.63}, "method": "Learned potentials made this structure. NEP89 quenched the two films, and PET-MAD relaxed them, and then, with every mass set to 25 u, melted the middle of the stack at 5000 K, held it at 3200 K for 4.5 ps, cooled it to 1400 K in 9 ps and then to 100 K, and relaxed it. r²SCAN in our DFT code at 500 eV (PAW, Γ point, dipole correction) then relaxed it for up to 12 steps, towards 0.12 eV/Å. Atoms tagged 0 stayed where the potentials put them, and those tagged 2 moved as one body. The undoped stacks' and crystalline oxides' values were calculated beforehand in our DFT code, with the same PAW files. A threshold shift is the vacuum step of a blank, which is the same stack with a layer of HfO₂, less this stack's. The learned potential is poor for open 4f shells, so it melted La in place of Pr, and only the DFT relaxation tells the two apart. There Pr is trivalent, with its 4f electrons held in the core, so their levels are left out of the gap. The blank's layer has as many cations as this one. What HSE06 adds to the blank is taken from a blank with eight. No cell was tested for whether bonds still join the silica to the hafnia.", "check_against_measurements": "At this dose the method failed its check. With La, Al and Y, mean shifts from the blank were 0.165 V off, where predicting no shift gives 0.166, though the three came out in the measured order. From the stack with no layer, which wasn't the check's zero, they were 0.05 V off. The measured values were interpolated or scaled from other doses, and the other elements and quantities are unchecked at this one. No measured shift was compared for Pr.", "limits": "There is no silicon channel, gate metal or fixed charge, and the layer was put at the interface by hand. The potentials have no explicit long-range electrostatics. PET-MAD's energies favour large dipoles more than r²SCAN's do, so it probably exaggerates differences between layers. The slab's free faces can set its gap. The melt's height is fixed by an assumed volume for each oxide, which the added thickness mostly repeats.", "note": "This is one small glass. Its step scatters from glass to glass by 0.6 to 1.2 V, depending on the layer, so only the mean of many is a prediction. A state's shares are as our DFT code divides it among the atoms, and another division would give other shares.", "caution": "Some of these results are doubtful; see the notes after them.", "zero_of_the_shifts": "The blank only adds HfO₂ to HfO₂, which should shift nothing, yet its vacuum step lies 0.21 ± 0.05 V from that of the stack with no layer, for an unknown cause. So the zero of these shifts is unsure by about that much, and those from the blank were mostly more negative than the measured ones.", "threshold_shift_of_all_cells_V": {"mean": -0.309, "standard_error": 0.072, "cells": 127, "mean_from_the_stack_with_no_layer": -0.095}, "r2SCAN": {"vacuum_step_hafnia_less_silica_eV": -1.353, "slab_gap_eV": 4.052, "highest_filled_state_shares": {"O": 0.94, "Si": 0.0, "Hf": 0.06, "Pr": 0.0}, "lowest_empty_state_shares": {"O": 0.46, "Si": 0.0, "Hf": 0.52, "Pr": 0.02}, "threshold_shift_V": -0.465, "largest_force_left_eV_per_angstrom": 0.103, "dopants": {"Pr": {"effective_coordination_number": 4.82, "oxygen_bond_angstrom": 2.353, "share_of_its_oxygens_on_Si": 0.25, "share_of_its_oxygens_on_Hf": 0.75}}, "Si_O_Si_bridges": 45, "oxygens_on_one_Si": 6, "O_O_bonds": 0}, "structure_from_the_learned_potentials": {"cell_angstrom": [10.5, 10.5, 28.0], "elements": "O O O Si O O Si Si O O O O O O Si O O Si Si O O O Si O O Si Si Si Si O O O Si Si O O O O O O O O O Si O Si O O O O O O Si Si Si O Si O Si O Si O O Si O Si Si O O O O O O O Hf Hf O O O Hf O O O Hf O Hf Hf O O O O Hf O Hf O O Hf O Hf O Hf O O Hf O Hf O O O O O O Hf O O O O Hf Hf Hf O O O O O Hf O Hf O O O Hf Hf Hf O O Hf O Hf O O O O O Pr O Pr O Pr O O O Pr O", "tags": "0101010001001100011110011111000000101000011100110011001110000000111100112121111221111222211111112111122221221222211122112221111212112112212211211111111111", "positions_angstrom": [[1.491, 1.993, 8.753], [2.54, 4.178, 10.286], [9.067, 2.102, 5.247], [4.934, 9.179, 12.759], [9.126, 8.83, 7.405], [2.168, 6.144, 11.95], [10.117, 4.784, 8.129], [3.852, 3.66, 6.416], [1.049, 8.034, 7.471], [5.259, 8.618, 9.819], [8.272, 7.332, 5.404], [5.706, 0.946, 7.974], [7.364, 2.073, 9.776], [0.306, 10.13, 8.918], [5.2, 6.271, 7.031], [8.322, 10.027, 5.209], [3.523, 3.583, 7.976], [0.69, 0.945, 9.731], [2.294, 4.556, 11.856], [0.721, 4.064, 12.076], [7.59, 7.534, 10.441], [2.605, 4.09, 5.504], [10.39, 8.672, 8.407], [1.552, 0.488, 11.041], [9.419, 6.072, 11.708], [8.494, 2.081, 10.96], [6.686, 8.874, 10.455], [9.933, 4.597, 11.26], [1.323, 4.971, 5.878], [8.034, 4.657, 5.601], [4.728, 7.453, 6.025], [4.507, 6.543, 8.478], [7.152, 0.854, 8.725], [3.943, 8.838, 6.32], [2.801, 7.89, 10.182], [4.949, 4.838, 6.326], [10.196, 4.681, 9.693], [9.481, 3.463, 7.425], [6.614, 1.457, 5.528], [8.233, 0.871, 7.506], [0.058, 4.29, 5.139], [7.41, 10.015, 9.587], [3.324, 4.079, 12.985], [3.996, 7.942, 9.115], [1.112, 4.947, 7.506], [1.286, 8.006, 5.859], [9.896, 1.738, 10.241], [3.551, 1.915, 10.448], [4.82, 10.1, 5.894], [6.773, 6.34, 7.292], [8.648, 3.637, 11.544], [10.111, 7.682, 9.656], [9.26, 3.594, 5.808], [5.319, 1.043, 6.384], [2.804, 2.908, 9.304], [4.195, 7.794, 12.42], [2.933, 1.021, 11.713], [9.29, 6.03, 7.489], [9.034, 8.709, 5.78], [0.013, 8.662, 5.131], [8.076, 6.075, 6.408], [2.578, 8.879, 5.47], [1.52, 6.485, 5.381], [8.101, 0.973, 5.883], [6.39, 9.332, 11.99], [2.694, 7.632, 11.788], [9.134, 7.486, 10.926], [1.703, 8.583, 12.591], [3.565, 8.89, 7.9], [4.25, 2.17, 5.988], [2.533, 1.678, 13.186], [8.21, 1.168, 12.204], [6.809, 5.441, 22.163], [0.949, 10.423, 18.799], [4.097, 5.678, 22.263], [2.087, 8.833, 18.228], [6.062, 2.907, 13.611], [0.833, 8.571, 16.49], [0.03, 1.454, 16.599], [4.214, 1.776, 22.302], [8.121, 0.327, 22.305], [1.89, 5.566, 16.522], [6.791, 3.98, 18.812], [3.11, 4.222, 17.204], [6.787, 6.113, 15.373], [6.879, 7.369, 21.476], [1.315, 3.634, 20.694], [5.176, 7.391, 22.696], [10.395, 3.559, 22.282], [2.788, 7.203, 19.378], [3.196, 9.701, 20.025], [9.708, 10.023, 16.221], [6.161, 0.477, 18.535], [6.365, 5.05, 17.025], [8.183, 1.432, 20.023], [6.658, 6.974, 18.13], [9.472, 9.149, 22.098], [1.737, 3.601, 18.635], [0.3, 6.634, 16.342], [2.257, 2.739, 15.831], [1.607, 1.643, 17.822], [7.938, 8.127, 22.869], [8.224, 6.252, 20.332], [9.088, 5.178, 21.857], [5.604, 2.025, 20.869], [4.569, 0.542, 17.315], [2.628, 2.185, 21.221], [4.808, 5.466, 20.448], [4.966, 1.253, 15.523], [2.243, 5.091, 21.7], [2.892, 0.068, 22.462], [8.396, 9.082, 20.388], [6.299, 3.947, 20.715], [7.986, 0.575, 16.013], [3.686, 2.183, 18.007], [8.619, 8.989, 17.558], [10.171, 6.838, 22.342], [4.087, 9.005, 21.932], [0.855, 1.909, 14.569], [10.478, 8.575, 13.577], [4.545, 3.726, 22.777], [5.405, 0.086, 22.422], [7.932, 3.366, 21.761], [5.418, 9.299, 14.284], [4.288, 8.695, 17.598], [8.889, 7.427, 18.769], [2.619, 0.038, 17.045], [9.299, 1.87, 21.639], [7.493, 3.614, 16.207], [0.12, 0.421, 22.25], [4.482, 5.587, 17.835], [4.25, 2.885, 14.37], [6.741, 0.186, 20.797], [4.732, 7.266, 18.889], [0.38, 7.539, 18.831], [2.79, 7.419, 22.158], [1.601, 0.289, 20.729], [4.719, 4.08, 15.898], [1.207, 6.896, 20.951], [5.712, 8.84, 20.529], [0.305, 1.928, 20.085], [0.023, 5.218, 20.34], [0.749, 8.865, 21.065], [9.834, 3.009, 14.303], [6.812, 8.266, 15.989], [10.464, 6.758, 14.431], [6.989, 0.721, 13.968], [9.356, 8.65, 11.994], [7.938, 1.995, 17.843], [8.781, 8.88, 14.824], [9.092, 6.139, 17.221], [4.074, 10.439, 12.15], [7.982, 4.338, 14.123], [0.289, 10.475, 14.407]]}, "structure_after_r2SCAN": {"cell_angstrom": [10.5, 10.5, 28.0], "elements": "O O O Si O O Si Si O O O O O O Si O O Si Si O O O Si O O Si Si Si Si O O O Si Si O O O O O O O O O Si O Si O O O O O O Si Si Si O Si O Si O Si O O Si O Si Si O O O O O O O Hf Hf O O O Hf O O O Hf O Hf Hf O O O O Hf O Hf O O Hf O Hf O Hf O O Hf O Hf O O O O O O Hf O O O O Hf Hf Hf O O O O O Hf O Hf O O O Hf Hf Hf O O Hf O Hf O O O O O Pr O Pr O Pr O O O Pr O", "tags": "0101010001001100011110011111000000101000011100110011001110000000111100112121111221111222211111112111122221221222211122112221111212112112212211211111111111", "positions_angstrom": [[1.491, 1.993, 8.753], [2.42, 4.288, 10.179], [9.067, 2.102, 5.247], [4.783, 9.272, 12.713], [9.126, 8.83, 7.405], [1.875, 6.297, 11.835], [10.117, 4.784, 8.129], [3.852, 3.66, 6.416], [1.049, 8.034, 7.471], [5.206, 8.614, 9.842], [8.272, 7.332, 5.404], [5.706, 0.946, 7.974], [7.317, 2.092, 9.75], [0.297, 10.126, 8.944], [5.2, 6.271, 7.031], [8.322, 10.027, 5.209], [3.523, 3.583, 7.976], [0.649, 0.978, 9.717], [2.166, 4.727, 11.723], [0.658, 4.078, 12.046], [7.516, 7.538, 10.469], [2.605, 4.09, 5.504], [10.39, 8.672, 8.407], [1.504, 0.6, 11.046], [9.309, 6.103, 11.704], [8.45, 2.117, 10.925], [6.63, 8.89, 10.472], [9.844, 4.637, 11.253], [1.323, 4.971, 5.878], [8.034, 4.657, 5.601], [4.728, 7.453, 6.025], [4.507, 6.543, 8.478], [7.152, 0.854, 8.725], [3.943, 8.838, 6.32], [2.73, 7.94, 10.133], [4.949, 4.838, 6.326], [10.167, 4.724, 9.696], [9.481, 3.463, 7.425], [6.614, 1.457, 5.528], [8.233, 0.871, 7.506], [0.058, 4.29, 5.139], [7.372, 10.013, 9.594], [3.272, 4.383, 12.808], [3.964, 7.938, 9.112], [1.112, 4.947, 7.506], [1.286, 8.006, 5.859], [9.848, 1.788, 10.186], [3.522, 2.048, 10.44], [4.82, 10.1, 5.894], [6.773, 6.34, 7.292], [8.548, 3.688, 11.46], [10.065, 7.661, 9.628], [9.26, 3.594, 5.808], [5.319, 1.043, 6.384], [2.754, 2.97, 9.283], [4.022, 7.887, 12.409], [2.873, 1.176, 11.693], [9.29, 6.03, 7.489], [9.034, 8.709, 5.78], [0.013, 8.662, 5.131], [8.076, 6.075, 6.408], [2.578, 8.879, 5.47], [1.52, 6.485, 5.381], [8.101, 0.973, 5.883], [6.278, 9.366, 11.994], [2.527, 7.752, 11.74], [9.082, 7.52, 10.9], [1.594, 8.779, 12.516], [3.565, 8.89, 7.9], [4.25, 2.17, 5.988], [2.483, 1.933, 13.096], [8.189, 1.199, 12.162], [6.404, 5.901, 21.899], [0.533, 10.86, 18.526], [3.692, 6.138, 21.999], [1.713, 9.294, 17.971], [5.85, 3.153, 13.429], [0.535, 8.987, 16.192], [-0.301, 1.956, 16.335], [3.808, 2.236, 22.038], [7.716, 0.787, 22.041], [1.562, 5.984, 16.323], [6.391, 4.399, 18.556], [2.784, 4.629, 16.961], [6.49, 6.471, 15.073], [6.473, 7.829, 21.212], [0.91, 4.094, 20.429], [4.77, 7.851, 22.432], [9.99, 4.019, 22.018], [2.425, 7.684, 19.155], [2.789, 10.198, 19.743], [9.446, 10.504, 15.99], [5.78, 0.894, 18.324], [6.045, 5.464, 16.749], [7.804, 1.888, 19.768], [6.308, 7.428, 17.884], [9.066, 9.609, 21.834], [1.406, 4.065, 18.401], [-0.028, 7.048, 16.169], [1.964, 3.203, 15.574], [1.231, 2.101, 17.609], [7.532, 8.587, 22.605], [7.819, 6.711, 20.068], [8.682, 5.638, 21.592], [5.199, 2.485, 20.605], [4.179, 0.89, 17.121], [2.222, 2.645, 20.956], [4.402, 5.925, 20.184], [4.702, 1.543, 15.35], [1.838, 5.551, 21.436], [2.486, 0.528, 22.198], [7.991, 9.542, 20.123], [5.894, 4.407, 20.45], [7.688, 0.969, 15.755], [3.317, 2.577, 17.777], [8.349, 9.494, 17.354], [9.765, 7.298, 22.078], [3.681, 9.465, 21.668], [0.553, 2.394, 14.325], [10.349, 8.968, 13.473], [4.139, 4.186, 22.513], [5.0, 0.546, 22.158], [7.527, 3.825, 21.497], [5.202, 9.527, 14.234], [3.902, 9.154, 17.369], [8.523, 7.908, 18.548], [2.21, 0.492, 16.787], [8.893, 2.33, 21.375], [7.212, 4.048, 15.998], [-0.286, 0.881, 21.986], [4.13, 6.048, 17.526], [4.036, 3.165, 14.226], [6.336, 0.645, 20.532], [4.35, 7.674, 18.607], [0.024, 7.959, 18.53], [2.385, 7.879, 21.894], [1.195, 0.749, 20.465], [4.458, 4.42, 15.714], [0.802, 7.356, 20.687], [5.306, 9.3, 20.265], [-0.078, 2.386, 19.798], [-0.389, 5.678, 20.062], [0.344, 9.325, 20.801], [9.543, 3.508, 14.123], [6.687, 8.606, 15.795], [10.211, 7.147, 14.257], [6.661, 0.969, 13.762], [9.297, 8.771, 11.86], [7.508, 2.389, 17.571], [8.58, 9.305, 14.606], [8.677, 6.681, 16.951], [4.005, 10.574, 12.095], [7.616, 4.702, 13.857], [0.07, 10.943, 14.194]]}, "notes_on_the_results": {"known_limit": "Where our DFT code holds a lanthanide's 4f shell in the core, it uses pslibrary's PAW files with an added f projector. That projector was set by agreement with VASP, so a repeat in VASP isn't wholly independent. "}, "run_times": ["melt and quench of 2 cells with the learned potential PET-MAD, 64 runs (154 atoms): 2,975 to 7,373 s each on 4 vCPUs (AMD EPYC, Intel Xeon).", "r²SCAN relaxation in our DFT code, 128 runs (154 atoms): 126 to 710 s each on 16 vCPUs (AMD EPYC, Intel Xeon).", "HSE06 single point in our DFT code, 4 runs (154 atoms): 412 to 942 s each on 16 vCPUs (AMD EPYC, Intel Xeon)."]}